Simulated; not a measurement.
{"formula": "La2Ge2Te", "space_group": "R-3m", "property": "optical response and colour of a metal", "method": {"name": "r²SCAN+rVV10", "program": "dft", "known_error": "In our tests on 21 metals, its reflectance near 633 nm missed the measured one by 4 percentage points in the median, but by 19 to 28 in copper, TiN and AuAl₂, and in an earlier test by 38 in VN."}, "notes": ["The spectrum is that of independent particles, without local fields or spin–orbit coupling. The free electrons' damping isn't calculated, but taken as 0.1 eV. The transitions between bands are smeared by 0.1 eV, and their lifetimes, which would smooth peaks and dips, are left out.", "A reflectance is a flat surface's at normal incidence, and the colour is that of its mirror reflection in daylight. They and ε are means over polarisations. The film is free-standing and has that mean ε, and the sunlight is AM1.5G. The sphere is far smaller than the wavelength, and a value for a range is a mean over photon energy.", "r²SCAN+rVV10 misplaces the f levels of La, so the transitions from or to them are unreliable.", "The lowest plasmon is taken as the first energy at which ε₁ rises through zero with an ε₂ under 2, or under 5 if that zero is sharp. The strongest peak of energy loss can lie far higher. Over 8 eV ε₁ often grazes zero, so the plasmon can be many eV wide, and another zero could have counted. Its energy hasn't been tested against measurement."], "values": {"unscreened_plasma_energy_of_free_electrons_eV": 3.41, "least_unscreened_plasma_energy_over_polarisations_eV": 1.57, "polarisation_of_plasmon_and_onset": "across c", "lowest_plasmon_eV": 14.1, "interband_onset_eV": null, "reflectance_percent": {"450 nm": 38, "550 nm": 42, "633 nm": 53, "650 nm": 55}, "permittivity_at_633_nm": {"ε1": -2.7, "ε2": 13}, "interband_ε2": {"0.5 eV": 41, "0.75 eV": 34, "1 eV": 21, "1.25 eV": 17, "1.5 eV": 19, "2 eV": 12, "3 eV": 9.8, "5 eV": 9.6}, "plasmonic_quality_−ε1/ε2_at_633_nm": 0.2, "colour_CIELAB": {"L*": 72, "a*": 8, "b*": 8, "C*": 11}, "sunlight_absorbed_by_an_opaque_piece_percent": 49, "daylight_through_a_10_nm_film_percent": 41, "width_of_hyperbolic_range_eV": 0.0, "absorption_of_a_small_sphere_in_water_um2_per_um3": {"400 to 700 nm": 20, "700 to 1350 nm": 5.6}, "mean_interband_ε2_from_800_to_2500_nm": 25}, "structure": {"cell": {"a": 4.412, "c": 24.803}, "sites": [["La", "6c", 0, 0, 0.4178], ["Ge", "6c", 0, 0, 0.1716], ["Te", "3a", 0, 0, 0]], "relaxed_in": "r²SCAN+rVV10", "starting_structure": "a calculated one from the Alexandria database"}, "ground_state": {"method": "r²SCAN+rVV10", "program": "dft", "energy_above_hull_meV_per_atom": 0, "magnetic_order": "none"}, "notes_on_the_results": {"notes": ["The free electrons' plasma energy is 3.41 eV (4.0 across c and 1.6 along c). The plasmon is given for light polarised across c, where the crystal conducts best. That polarisation's ε₁ first rises through zero at 2.38 eV, but with an ε₂ of 8.6 that is too damped to count as a plasmon. The lowest zero that is sharp, or has little loss, is the plasmon at 14.10 eV.", "Up to 8 eV, the mean ε₂ of the transitions between bands has local peaks of 43 at 0.6 eV and 12 at 4.6 eV. For light polarised across c, the ε₂ of the transitions between bands is already over 1 at 0.3 eV, the lowest energy that is looked at, so no onset is given. A clear window, in which it stays under 1 just above the plasmon, is looked for only where the plasmon lies under 5 eV.", "At 633 nm, by axis, ε is −6.0 + 13i across c and 3.9 + 14i along c. Depending on the polarisation, it reflects 58% across c and 44% along c, a contrast of 14 points.", "The absorption of a small sphere of it in water has no strong, clear peak between 0.5 and 5 eV, but rises to 55 μm² per μm³ by 5 eV. The sphere's plasmon needs ε₁ near −3.5 and a small ε₂.", "From 0.33 eV to 2.37 eV, ε₁ is negative for one polarisation and positive for another, and that is the widest of several such stretches. But to count as hyperbolic it has to be larger in size than ε₂ in both, and no such range is 0.05 eV wide. Within that stretch it comes nearest at 0.37 eV, where ε is −56 + 75i across c and 5.4 + 7.5i along c.", "The remaining notes are on the crystal's structure and ground state.", "The crystal's relaxation began in space group C2/m with 5 atoms in the primitive cell, and ended within 0.03 Å of the higher symmetry of space group R-3m."]}, "run_times": {"this_property": ["r²SCAN+rVV10 single point with independent-particle optics (5 atoms, 500 k-points, 63 empty bands): 44 min on 4 vCPUs (AMD EPYC)."]}}